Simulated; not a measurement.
{"formula": "W3Co3C", "space_group": "Fd-3m", "property": "Bader charges", "method": {"name": "r²SCAN, with Bader's analysis of the density", "program": "our DFT code", "known_error": "In our tests on over 100 crystals, our DFT code's and VASP's mean charges of an element differed by 0.01 e in the median, and by about 0.3 e at most, in perchlorates, where our DFT code's match a calculation with all the electrons."}, "notes": ["Sites are numbered by element in the order of the structure's list, and are given only where an element's atoms differ by 0.05 e or more.", "A Bader charge is not an oxidation state: in a salt it's usually smaller, and in an alloy it also counts how the atoms share the space.", "Our own script averages the atoms' charges, and gives any maximum of the density on a bond between two like atoms of a non-metal or metalloid to those atoms.", "Electrons between the atoms, as in an electride, count as an atom's unless the density has a maximum there.", "The values leave out spin–orbit coupling.", "The remaining notes are on the crystal's structure and ground state.", "r²SCAN puts the magnetic metals Cr, Fe and Co too low in energy beside many of their compounds, so one that has been made can seem unstable, most of all where that element is among its competing phases.", "r²SCAN can give a metal moments that are too large, or that the real one lacks, and can choose the wrong order."], "values": {"mean_charges_e": {"W": 0.83, "Co": -0.24, "C": -1.77}, "charges_of_unlike_sites_e": {"Co1": -0.18, "Co2": -0.28}, "mean_basin_volumes_Å3": {"W": 14.0, "Co": 10.9, "C": 9.4}}, "structure": {"origin_choice": 2, "cell": {"a": 11.032}, "sites": [["W", "48f", 0.4244, 0.125, 0.125], ["Co", "16c", 0, 0, 0], ["Co", "32e", 0.2052, 0.2052, 0.2052], ["C", "16d", 0.5, 0.5, 0.5]], "relaxed_in": "r²SCAN", "starting_structure": "a calculated one from the Materials Project"}, "ground_state": {"method": "r²SCAN", "program": "our DFT code", "energy_above_hull_meV_per_atom": 95, "magnetic_order": "ferromagnetic"}, "run_times": {"this_property": ["Our DFT code, r²SCAN single point with Bader charges (28 atoms, 7×7×7 k-mesh, spin-polarised): 52 s on 16 vCPUs (AMD EPYC)."]}}